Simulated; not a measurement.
{"formula": "SiO2", "space_group": "Pm-3m", "property": "relaxed structure and formation energy", "method": {"name": "r²SCAN", "program": "dft", "known_error": "On oxides and halides in our tests, it missed measured formation enthalpies by 0.07 eV per atom and volumes by 1% on average. Its competing phases and elements may have used any of our builds. Put on one zero, their energies agreed within 0.13 meV per atom in nine of ten, but about one magnetic run in fifty ended in another state."}, "notes": ["A learned potential took the relaxation's first steps, and DFT finished it. No distortion of lower symmetry was looked for, except any that an order of spins or orbitals brings, so the crystal may be unstable against one.", "The hull is built from a list of measured and predicted phases of these elements, in the same method. Most of those were relaxed by a learned potential and then loosely by DFT, which in a few left the potential's cell as it was.", "A label such as O1 counts that element's sites, in the structure's order.", "The formation energy is relative to diamond Si and O₂ molecules.", "A real form can lie above another if it is made at high pressure or temperature. DFT can also misrank two forms, as r²SCAN puts rutile above anatase, and hcp Co above bcc.", "The gap in r²SCAN is typically 20 to 30% too narrow, by our tests."], "values": {"formation_energy_eV_per_atom": -2.996, "energy_above_hull_meV_per_atom": 25, "cohesive_energy_eV_per_atom": 6.45, "band_gap_eV": 6.37, "gap_is_direct": true, "least_direct_gap_eV": 6.37, "density_g_per_cm3": 1.42, "volume_Å3_per_atom": 23.46, "magnetic_order": "none", "dimensions_of_bonding": 3, "is_polar": false, "nearest_neighbours_Å": {"Si–O": 1.6}, "neighbours": {"Si": "4 O (1 at 1.60, 1 at 1.61 and 2 at 1.62 Å) [SiO₄ tetrahedron]", "O1": "2 Si at 1.61 Å (152° apart)", "O2": "2 Si at 1.60 Å (155° apart)", "O3": "2 Si at 1.62 Å (146° apart)"}, "shortest_distances_of_other_pairs_Å": {"Si–Si": 3.09}, "lowest_mixture_of_other_formulas": [{"formula": "Si6O13", "space_group": "C2/m", "share_of_atoms": 0.745, "formation_energy_eV_per_atom": -2.693, "structure_is_from": "the Materials Project"}, {"formula": "Si5O8", "space_group": "P1", "share_of_atoms": 0.255, "formation_energy_eV_per_atom": -2.453, "structure_is_from": "the Materials Project"}], "energy_above_that_mixture_meV_per_atom": -365}, "measured": ["Measured at 100 K: a = 11.857 Å (Boal et al., Chemistry of Materials, 2015; COD 4003210). The relaxed volume is 1.3% larger. In the measured cell, the relaxed fractional coordinates put every atom within 0.02 Å of its measured place.", "Measured on SiO2 (amorphous, fused silica): band gap 9.0 eV (298 K).", "Measured on SiO2 (phase not stated): band gap 9.0 eV (300 K).", "Measured on SiO2 (cristobalite): cohesive energy 1845 kJ/mol, or 6.3739 eV per atom.", "Measured on SiO2 (phase not stated): cohesive energy 433 kcal/mol, or 6.26 eV per atom.", "Measured on SiO2 (phase not stated): cohesive energy 6.41 eV per atom.", "Measured on SiO2 (amorphous): density 2.27 g/cm³ (300 K).", "Measured on SiO2 (hexagonal): density 2650 kg/m³ (298 K).", "Measured on SiO2 (phase not stated): density 2.65 g/cm³ (crystalline).", "Measured on SiO2 (alpha quartz, P3121): formation enthalpy -910.94 kJ/mol.", "Measured on SiO2 (low quartz (α-quartz), P3121): formation enthalpy -910.9 kJ/mol (298 K).", "Measured on SiO2 (phase not stated): formation enthalpy -217.7 kcal/mol (298 K, crystalline).", "Measured on SiO2 (P42/mnm): optical gap 8.75 eV (single crystal, 290 K, optical absorption threshold).", "Measured on SiO2 (P3221): volume 12.55 Å³/atom (diffraction).", "Measured on SiO2 (P3221): volume 12.56 Å³/atom (298 K, diffraction).", "Measured on SiO2 (P3221): volume 12.56 Å³/atom (diffraction)."], "structure": {"cell": {"a": 11.909}, "sites": [["Si", "24k", 0, 0.1833, 0.3689], ["O", "12h", 0.2166, 0.5, 0], ["O", "12i", 0, 0.2965, 0.2965], ["O", "24m", 0.1109, 0.1109, 0.3396]], "relaxed_in": "r²SCAN", "before_relaxation": {"source": "a measured one from the Crystallography Open Database", "space_group": "Pm-3m", "cell": {"a": 11.857}, "sites": [["Si", "24k", 0, 0.1835, 0.3692], ["O", "12h", 0.217, 0.5, 0], ["O", "12i", 0, 0.2961, 0.2961], ["O", "24m", 0.1106, 0.1106, 0.3404]]}}, "notes_on_the_results": {"notes": ["Through its 4 O, Si shares corners with 4 Si (Si–O–Si 146 to 155°).", "The crystal lies 25 meV per atom above another structure of this formula, a measured one (COD 9005017) in space group P3_221. That structure has a formation energy of −3.021 eV per atom and 12.6 Å³ per atom, and is listed with 9 atoms in its primitive cell. On its own mesh of k-points, that structure's gap is 6.6 eV in r²SCAN.", "No moments survive from a start with parallel spins.", "The band gap is direct, at Γ. The valence bands are as high at M, to within 0.01 eV."]}, "run_times": {"relaxation_and_ground_state": ["The learned potential PET-MAD, first guess at the structure, which DFT may not use (72 atoms): 15 s on 4 vCPUs (AMD EPYC).", "r²SCAN single point, 2 runs (72 atoms): 60 s (32 k-points) and 66 s (2×2×2 k-mesh, spin-polarised) on 4 vCPUs (Intel Xeon).", "r²SCAN relaxation (72 atoms, 2×2×2 k-mesh, 5 steps): 3 s on one H100 GPU.", "r²SCAN single point with band energies (72 atoms, 2×2×2 k-mesh, bands at 6 k-points): 25 s on 16 vCPUs (Intel Xeon).", "r²SCAN single point with band energies (72 atoms, 2×2×2 k-mesh, bands at 6 k-points): 37 s on 4 vCPUs (Intel Xeon 6975P-C).", "Together these used 19 vCPU-minutes and 3 s of an H100."]}}